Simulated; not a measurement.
{"formula": "TlNiVBr6", "space_group": "C2", "property": "effective masses", "method": {"name": "r²SCAN+U+rVV10 without spin–orbit coupling or phonons, as the bare bands' conductivity masses, averaged over each edge's carriers at 300 K", "program": "The DFT code and BoltzTraP2 26.3.1"}, "notes": ["A carrier's mass is the harmonic mean over directions.", "The distance to the next band is the least at one k-point, among the states within 0.1 eV of the edge.", "Spin–orbit coupling on its heavy atoms can change the masses markedly.", "The moments are held in their order, which a real crystal may have lost at 300 K. Another order, even of nearly the same energy, can halve or double a heavy mass.", "Values are capped at 50 mₑ. A heavier mass is only rough, and the interpolation's noise can make it far too light.", "These masses can depend strongly on the U, and with the same U two codes differed by a quarter in one of our tests. Real carriers in such a crystal may hop as small polarons, which are left out.", "The remaining notes are on the crystal's structure and ground state.", "In our tests on five chlorides and bromides, the gap in r²SCAN with a U was up to 1.5 eV too narrow.", "r²SCAN+U+rVV10 can choose the wrong magnetic order, or give one to a crystal that really has none.", "With a U, an order of the d orbitals can distort a crystal far more than it really does."], "caution": "Some of these results are doubtful; see the notes after them.", "values": {"electron_mass_mₑ": 16, "electron_masses_by_direction_mₑ": {"at 2° from the normal to the bc plane": 6.5, "along b": 48, "at 2° from c": "over 50"}, "electron_density_of_states_mass_mₑ": 8.1, "effective_density_of_conduction_states_at_300_K_per_cm3": 5.8e+20, "distance_to_the_next_conduction_band_of_its_spin_eV": 1.08, "hole_mass_mₑ": 2.9, "hole_masses_by_direction_mₑ": {"at 9° from c": 1.5, "at 9° from the normal to the bc plane": 4.5, "along b": 8.3}, "hole_density_of_states_mass_mₑ": 4.7, "effective_density_of_valence_states_at_300_K_per_cm3": 2.6e+20, "distance_to_the_next_valence_band_of_its_spin_eV": 0.07}, "structure": {"cell": {"a": 6.621, "b": 11.419, "c": 7.147, "beta": 90.71}, "sites": [["Tl", "2a", 0, 0, 0], ["Ni", "2b", 0, 0.6685, 0.5], ["V", "2b", 0, 0.3323, 0.5], ["Br", "4c", 0.1263, 0.5013, 0.7061], ["Br", "4c", 0.1853, 0.8176, 0.7043], ["Br", "4c", 0.1862, 0.1879, 0.7052]], "relaxed_in": "r²SCAN+U+rVV10 (U = 2.4 eV on Ni and 1 eV on V)", "starting_structure": "a calculated one from the Alexandria database"}, "ground_state": {"method": "r²SCAN+U+rVV10", "program": "dft", "energy_above_hull_meV_per_atom": 45, "magnetic_order": "antiferromagnetic"}, "notes_on_the_results": {"notes": ["Electrons: 6.49 mₑ at 2° from the normal to the bc plane, 48.2 along b and 100 at 2° from c, with a harmonic mean of 16.3. Their density-of-states mass, with all bands and valleys, is 8.14 mₑ. At the edge's own wavevector, the next band of its spin lies 1.23 eV higher. Among the states within 0.1 eV of the edge, that vertical distance falls to about 1.08 eV.", "The gap of these bands, 1.25 eV, is well under HSE06's, 2.15, but HSE06 can overstate the gaps of such compounds, so either may be the nearer.", "The magnetic cell is twice as large as the crystal's primitive cell. That folds the bands, so the next band can be the same one, brought from another wavevector.", "The remaining notes are on the crystal's structure and ground state.", "The crystal's relaxation began in space group P312 with 9 atoms in the primitive cell, and didn't keep that symmetry."], "on_the_method": {"known_error": "We have no test on magnets or on bands as narrow as its electrons', whose masses depend strongly on the functional and the U, and whose real carriers often hop as small polarons."}}, "run_times": {"this_property": ["r²SCAN+U+rVV10 single point with band energies, 6 runs (18 atoms, 96 k-points, spin-polarised): from 23 s (bands at 1 k-point) to 6.4 min (bands at 320 k-points) on 16 vCPUs (Intel Xeon), summing to 18 min.", "BoltzTraP2, band interpolation and Boltzmann transport (18 atoms, 12 bands, 526 irreducible k-points): 6 s on 4 vCPUs (AMD EPYC).", "Together these used 4.9 vCPU-hours."]}}